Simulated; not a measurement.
{"formula": "Ti3Sb", "space_group": "Pm-3n", "property": "electron–phonon coupling and superconductivity", "method": {"name": "An attempt at harmonic phonons and their coupling to the electrons by linear response in r²SCAN, without spin–orbit coupling, and then at the isotropic Eliashberg equations, with an assumed μ* of 0.13, the conventional value (arXiv:cond-mat/9604124), which we take at the phonons' root mean square energy", "program": "dft", "known_error": "In our tests on 39 superconductors it gave 0.3 to 5.5 times the measured transition temperature, and typically 1.3 times, on 20 its λ was typically 1.5 times the value inferred from experiment, and a few metals that hardly superconduct, or don't, got transitions of up to 12 K."}, "notes": ["The remaining notes are on the crystal's structure and ground state.", "r²SCAN can give a metal moments that are too large, or that the real one lacks, and can choose the wrong order."], "caution": "Some of these results are doubtful; see the notes after them.", "structure": {"cell": {"a": 5.227}, "sites": [["Ti", "6c", 0.25, 0, 0.5], ["Sb", "2a", 0, 0, 0]], "relaxed_in": "r²SCAN", "starting_structure": "a measured one from the Crystallography Open Database"}, "values": {"electron_phonon_coupling_lambda": null, "superconducting_temperature_K": null}, "measured": ["The measured electron–phonon coupling is 0.74, from the critical and Debye temperatures, by McMillan's formula, on a polycrystal (Mandal et al., arXiv:2011.02350, 2020).", "The measured superconducting critical temperature is 6.7 K, from the magnetic susceptibility, on a polycrystal (Mandal et al., arXiv:2011.02350, 2020).", "Another published value of the superconducting critical temperature is 5.8 K (quoted by Alekseevskiĭ, Soviet Physics Uspekhi, 1968).", "The coupling isn't measured directly. It is fitted to a tunnelling spectrum, or worked out from the critical temperature with an assumed Coulomb repulsion."], "ground_state": {"method": "r²SCAN", "program": "dft", "energy_above_hull_meV_per_atom": 0, "magnetic_order": "ferromagnetic"}, "notes_on_the_results": {"notes": ["No value is given. The ground state has moments, which a run in PBEsol didn't keep, and this calculation is of the crystal without them.", "The run for the linear response has 3.0 times as many states at the Fermi level as the ground state's, so its coupling could be that of another state. Relaxed again, its volume is 1.5% smaller. The run's numbers follow all the same. They may be far off.", "The DFT code relaxed the crystal again in r²SCAN, where its volume is 1.5% smaller. Linear response gave its harmonic phonons and their coupling to the electrons, on a mesh that stands for a supercell 16 Å wide. The electrons' smearing of 0.4 eV, with which the phonons were calculated, can hide a weak charge-density wave. For the sums over the Fermi surface, the phonons and their coupling were interpolated onto a much denser mesh.", "Coupling: λ = 1.77, with 1.88 states per eV per atom at r²SCAN's Fermi level. The density of states is averaged over much less than 0.1 eV, and a mean over that range differs from it. The phonons that couple have a logarithmic mean of 14.5 meV and a root mean square of 18.3 meV, so λ⟨ω²⟩ = 594 meV². That product goes inversely as the mass of the atoms that move, so it weighs light atoms most, and compares the strength of scattering only between crystals of like masses. The highest phonon is 39.4 meV.", "Phonons under 18.4 meV give half of λ. By wavevector, the 45% of the zone that couples most strongly gives half. The three lowest of the 24 branches give 35%. By the atoms that move, Ti gives 1.20 and Sb gives 0.57.", "Transition: the isotropic Eliashberg equations give 23.2 K with an assumed repulsion of μ* = 0.13 at the phonons' root mean square energy, 26.0 K with 0.10 and 20.5 K with 0.16. McMillan's formula gives 20.4 K, and Allen and Dynes's 23.4 K.", "The anisotropic equations, which let the gap vary over the Fermi surface as it can in a clean crystal, and follow the density of states away from the Fermi level, give 23.9 K. At a quarter of that temperature, the middle 90% of the states at the Fermi level have gaps of 4.20 to 5.28 meV, a spread of 23% of their mean.", "The coupling makes the electrons 1 + λ = 2.77 times as heavy, and with that their heat capacity over the temperature is γ = 49.21 mJ/(mol K²) per formula unit. The bands alone give a plasma energy of E = 3.8 eV and a Fermi speed of v = 0.23 × 10⁶ m/s, in the mean over directions. Without defects, the London penetration depth is then ħc√(1 + λ)/E = 86 nm. Mitrović's fit gives a superconducting gap of Δ = 4.61 meV for the isotropic transition, and so a coherence length of ħv/(πΔ(1 + λ)) = 3.73 nm.", "With an eighth of the points on the mesh for the Fermi surface, λ comes out 1% higher, and the transition 0.3 K higher. The full mesh's density of states is within 3% of the converged one. The phonons' own mesh wasn't refined. The phonons were calculated directly at none of the wavevectors that would double the primitive cell, so an instability there could be missed.", "Its λ is over 1.3, and one so large is often overstated. In our test, three compounds with one got about two to four times the λ that measurements give. Spin fluctuations are left out, and if they are strong here they would lower the transition, or remove it.", "The remaining notes are on the crystal's structure and ground state.", "Learned potentials relaxed some other structures of this formula and put them higher, and DFT didn't calculate them, so one may still be lower."]}, "run_times": {"this_property": ["r²SCAN single point, 2 runs (8 atoms): 4 s (54 k-points) and 16 s (686 k-points) on 4 vCPUs (Intel Xeon).", "r²SCAN relaxation (8 atoms, 256 k-points, 4 steps): 9 s on 4 vCPUs (Intel Xeon).", "r²SCAN DFPT electron–phonon coupling with its ground state, Boltzmann resistivity and Eliashberg equations (8 atoms, 6×6×6 k-mesh, 3×3×3 q-mesh, 16×16×16 fine k- and q-mesh): 7.0 min on 60 vCPUs (Intel Xeon).", "Together these used 7.1 vCPU-hours."]}}